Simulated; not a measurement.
{"formula": "K2CeMnO4", "space_group": "P2/m", "property": "relaxed structure and formation energy", "method": {"name": "r²SCAN+U (U = 1 eV on Ce and 1.7 eV on Mn)", "program": "dft", "known_error": "On oxides and halides of Ce and uranium in our tests, it missed measured formation enthalpies by 0.04 eV per atom on average."}, "notes": ["A learned potential took the relaxation's first steps, and DFT finished it. No distortion of lower symmetry was looked for, except any that an order of spins or orbitals brings, so the crystal may be unstable against one.", "The hull is built from a list of measured and predicted phases of these elements, in the same method. Most of those were relaxed by a learned potential and then loosely by DFT, which in a few left the potential's cell as it was.", "The energies of the metals with a U, and of O₂, F₂ and Cl₂, each have a shift that is fitted to measured formation enthalpies.", "A label such as K1 counts that element's sites, in the structure's order.", "The formation energy is relative to bcc K, Ce's fitted energy, Mn's fitted energy and O₂'s fitted energy.", "Our list of phases has no other structure of this formula, so none was compared.", "Its gap is called direct or indirect in the zone of the magnetic cell, which is twice as large as the crystal's primitive cell and folds its bands.", "In our tests on oxides of divalent Mn or Ni, the gap in r²SCAN with a U was mostly too narrow, by up to 1.8 eV.", "r²SCAN+U can choose the wrong magnetic order, or give one to a crystal that really has none."], "structure": {"cell": {"a": 5.725, "b": 3.518, "c": 6.457, "beta": 107.45}, "sites": [["K", "1a", 0, 0, 0], ["K", "1e", 0.5, 0.5, 0], ["Ce", "1f", 0, 0.5, 0.5], ["Mn", "1g", 0.5, 0, 0.5], ["O", "2m", 0.2295, 0, 0.6899], ["O", "2n", 0.2634, 0.5, 0.3134]], "relaxed_in": "r²SCAN+U (U = 1 eV on Ce and 1.7 eV on Mn)", "before_relaxation": {"source": "a calculated one from the Alexandria database", "space_group": "P2/m", "cell": {"a": 5.792, "b": 3.549, "c": 6.518, "beta": 107.42}, "sites": [["K", "1a", 0, 0, 0], ["K", "1e", 0.5, 0.5, 0], ["Ce", "1f", 0, 0.5, 0.5], ["Mn", "1g", 0.5, 0, 0.5], ["O", "2m", 0.2269, 0, 0.6887], ["O", "2n", 0.2622, 0.5, 0.3138]]}}, "values": {"formation_energy_eV_per_atom": -2.461, "energy_above_hull_meV_per_atom": 50, "band_gap_eV": 1.56, "gap_is_direct": true, "least_direct_gap_eV": 1.56, "density_g_per_cm3": 4.51, "volume_Å3_per_atom": 15.51, "magnetic_order": "antiferromagnetic", "kind_of_order_is_decided_in_this_method": true, "net_moment_μB_per_formula_unit": 0.0, "dimensions_of_bonding": 3, "is_polar": false, "nearest_neighbours_Å": {"Ce–O": 2.19, "Mn–O": 2.24, "K–O": 2.7}, "neighbours": {"K1": "6 O (2 at 2.70 and 4 at 2.76 Å) [KO₆ octahedron, angles 75 to 105°]", "K2": "6 O (2 at 2.75 and 4 at 2.76 Å) [KO₆ octahedron, angles 76 to 104°]", "Ce": "6 O (2 at 2.19 and 4 at 2.31 Å) [CeO₆ octahedron, angles 81 to 99°]", "Mn": "6 O (2 at 2.24 and 4 at 2.32 Å) [MnO₆ octahedron, angles 82 to 98°]", "O1": "1 Mn at 2.24 Å, 2 Ce at 2.31 Å and 3 K (1 at 2.70 and 2 at 2.76 Å)", "O2": "1 Ce at 2.19 Å, 2 Mn at 2.32 Å and 3 K (1 at 2.75 and 2 at 2.76 Å)"}, "shortest_distances_of_other_pairs_Å": {"K–K": 3.36, "Ce–Mn": 3.36, "Ce–Ce": 3.52, "Mn–Mn": 3.52, "K–Ce": 3.62, "K–Mn": 3.62}, "lowest_mixture_of_other_formulas": [{"formula": "K2CeO3", "space_group": "C2/m", "share_of_atoms": 0.75, "formation_energy_eV_per_atom": -2.691, "structure_is_by_analogy": true}, {"formula": "MnO", "space_group": "Fm-3m", "share_of_atoms": 0.25, "formation_energy_eV_per_atom": -1.97, "structure_is_from": "the Materials Project"}], "energy_above_that_mixture_meV_per_atom": 50}, "notes_on_the_results": {"notes": ["Through its 6 O, Ce shares edges with 2 Ce and 4 Mn. Through its 6 O, Mn shares edges with 4 Ce and 2 Mn. That count leaves out K.", "The relaxed crystal is itself among the listed phases, one from Alexandria.", "Occupations of the f and d shells' natural orbitals, out of 1 for each spin, with U = 1 eV on Ce and 1.7 eV on Mn: Ce, 0.16, 0.10, 0.08, 0.04 × 2, 0.03, 0.00 in both spins; Mn, majority 1.00, 0.99 × 4 and minority 0.09, 0.08, 0.03 × 2, 0.02."]}, "run_times": {"relaxation_and_ground_state": ["The learned potential PET-OMat, first guess at the structure, which DFT may not use (8 atoms): 8 s on 4 vCPUs (Intel Xeon).", "r²SCAN+U single point, 12 runs (spin-polarised): from 13 s (8 atoms, 80 k-points, light settings) to 31 s (16 atoms, 40 k-points, light settings) on 4 vCPUs, summing to 4.2 min.", "r²SCAN+U single point, 4 runs (spin-polarised): from 8 s (8 atoms, 288 k-points) to 24 s (16 atoms, 144 k-points) on 16 vCPUs (AMD EPYC), summing to 61 s.", "r²SCAN+U relaxation (8 atoms, 80 k-points, spin-polarised, 6 steps): 53 s on 4 vCPUs (AMD EPYC).", "r²SCAN+U single point with band energies, 2 runs (16 atoms, 144 k-points, spin-polarised): 18 s (bands at 21 k-points) and 28 s (bands at 96 k-points) on 16 vCPUs (AMD EPYC).", "Together these used 49 vCPU-minutes."]}}